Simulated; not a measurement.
{"property": "hyperfine couplings of a paramagnetic defect, as ESR and ENDOR would see them", "host": "anatase TiO₂", "formula": "TiO2", "defect": "F on a site of O next to Mg on a site of Ti", "symbol": "F_O–Mg_Ti", "charge": 0, "spin_S": "1/2", "method": "Every coupling is calculated by DFT, and not measured, in the plane-wave PAW program VASP 6.6.1 (a patched build), with the tensors as in Szász, Hornos, Marsman and Gali (Phys. Rev. B 88, 075202). Each is under its method's name: the screened hybrid HSE06; DD-PBE0, an unscreened hybrid with a share of 1/ε∞ = 0.166 of exact exchange (with ε∞ from r²SCAN in our DFT code); the meta-GGA r²SCAN; or the GGA PBEsol. With less exact exchange a trapped carrier tends to spread further. The cell has 162 sites, on r²SCAN's lattice from our DFT code, with the Γ point alone, a cutoff of 405 eV and the PAW files F, Mg_pv, O and Ti_sv. The starting structure and the spin came from an earlier search over sites, shapes and spins, in r²SCAN and HSE06 in our DFT code. HSE06 relaxed it at that spin, aiming at forces under 0.05 eV/Å. Each method was then made self-consistent at that one structure and spin, from HSE06's orbitals. The contact term includes VASP's perturbative term for the core's polarisation at F, O and Ti, which VASP finds with a GGA's potential in every method. It leaves out the frozen core's polarisation at Mg. The calculation is scalar-relativistic, with no spin–orbit coupling, and so has no g shift and no orbital term. It has no vibrations either. Nuclear spins, moments and abundances are from EasySpin's table, after Stone (IAEA INDC(NDS)-0658 and 0650).", "lab_check": "For nuclei other than transition-metal guests' own, the method passed its check against 73 measured couplings of 45 centres: HSE06's median error in a coupling's size was 7%, with 65 within 30%. DD-PBE0's was 7%, r²SCAN's 10% and PBEsol's 19%. HSE06's median error in 16 measured quadrupole couplings' sizes was 8%, and 58 of 71 centres had the point group of their source's model. Signs weren't checked, and many of the measured values were read from abstracts or from others' tables. Another 8 measured centres have no finished calculation.", "known_error": "In tests in HSE06 on a few centres, the largest coupling of the atom with the most spin changed by up to 7% in a cell twice as large (5 centres, in SiC, AlN, Si₃N₄ and HfO₂), by up to 3% with a higher cutoff and finer grids (9 centres), and by under 1% when relaxed further (10). In the first two of those tests, weaker couplings changed by up to 11% and 6%. All of those were at the Γ point. For five more centres in smaller cells of InGaZnO₄, In₂O₃ and ZnO, three of them at a mean-value point, the higher cutoff and finer grids changed none by over 4%. In narrower gaps the spin reaches further, and the errors are larger: for Se⁺ in Si, in PBEsol, 512 sites on a mesh changed the nearest Si's coupling by about 20%, and a weaker one by over a factor of two. Each PAW file was tested on a few small radicals or free ions, against all-electron X2C in PySCF in the same functional, with the coupling's operator by our own code. Each isotope below has VASP's error in a for the worst test with s-like spin, and for the worst with pure p or d spin, whose a comes from polarisation alone, where there was such a test. Those errors are percentages of the all-electron HSE06 value, and a positive one lies on the side away from zero. With p or d spin, much of r²SCAN's and PBEsol's difference from HSE06 in a is this error in the core's treatment, so b and the atoms' spins compare the functionals more fairly. The field gradients weren't tested in that way. Quadrupole couplings of B, Zn, Ga, Ge and In may be somewhat off. Searching 61 defects again, with three times the random moves, found a lower state at 7 of their 183 stable charges (4%).", "definitions": "Couplings are for H = S·A·I, with the state's whole spin S, and include the sign of the isotope's magnetic moment. The isotropic part a is the contact term. The axial part b is half of the dipolar principal value of largest size, so an axial tensor has a + 2b along its axis and a − b across it. At g = 2, 28.0 MHz splits a line by 1 mT. Vzz is the electric field gradient's principal value of largest size, and η is |Vxx − Vyy|/|Vzz|. In the methods other than HSE06, b and Vzz are from the principal values whose axes lie nearest to HSE06's. An atom's spin is the net spin, in electrons, of all the space that is nearer to it than to any other atom, so a vacancy's is shared among its neighbours. The parts by angular momentum are those within its PAW sphere, which misses much of a diffuse orbital and can take in some of a neighbour's. Places are in Å from the defect's middle. They and the axes are in the Cartesian frame of the primitive cell below. A small v is a vacancy.", "notes": ["In the search this charge was never the lowest, at any Fermi level in the gap, so it would be seen only out of equilibrium, as after light or irradiation."], "structure_in_HSE06": {"in_words": "One Mg lies on a 6-fold site of Ti, with 5 O at 2.03 to 2.17 Å and 1 F at 2.08 Å. One F lies on a 3-fold site of O, with 1 Mg at 2.08 Å, 2 Ti at 2.08 Å and 2 O at 2.52 to 2.53 Å. Those two atoms are 2.08 Å apart.", "atoms_as_element_x_y_z_spin": ["Mg 0.00 0.00 -1.04 0.00", "F 0.00 0.00 1.04 0.00", "O 1.97 -0.01 -0.54 0.00", "O -1.97 0.00 -0.54 0.00", "O 0.00 1.98 -1.53 0.00", "O 0.00 -1.97 -1.54 0.00", "Ti 2.06 0.00 1.34 0.00", "Ti -2.06 0.01 1.34 0.00", "O 0.00 0.00 -3.21 0.90"]}, "spin_on_all_atoms_by_element": {"HSE06": {"F": 0.0, "Mg": 0.0, "O": 1.05, "Ti": -0.05}, "DD-PBE0": {"F": 0.0, "Mg": 0.0, "O": 1.06, "Ti": -0.06}, "r²SCAN": {"F": 0.0, "Mg": 0.0, "O": 1.06, "Ti": -0.06}, "PBEsol": {"F": 0.0, "Mg": 0.0, "O": 1.06, "Ti": -0.06}}, "isotopes": {"²⁵Mg": {"I": "5/2", "γ/2π_MHz/T": -2.608, "Q_barn": 0.199, "natural_abundance_percent": 10.0, "tests_on_radicals": {"with s-like spin": {"all_electron_a_in_HSE06_MHz": -177, "VASP's_error_percent": {"HSE06": 0, "r²SCAN": -6, "PBEsol": 0}}, "VASP's_error_in_b_in_HSE06_percent": 1}}, "¹⁹F": {"I": "1/2", "γ/2π_MHz/T": 40.078, "natural_abundance_percent": 100.0, "tests_on_radicals": {"with s-like spin": {"all_electron_a_in_HSE06_MHz": 999, "VASP's_error_percent": {"HSE06": -1, "r²SCAN": 7, "PBEsol": 0}}, "with pure p spin": {"all_electron_a_in_HSE06_MHz": 153, "VASP's_error_percent": {"HSE06": 32, "r²SCAN": 205, "PBEsol": 59}}, "VASP's_error_in_b_in_HSE06_percent": 1}}, "¹⁷O": {"I": "5/2", "γ/2π_MHz/T": -5.774, "Q_barn": -0.0256, "natural_abundance_percent": 0.038, "tests_on_radicals": {"with s-like spin": {"all_electron_a_in_HSE06_MHz": -275, "VASP's_error_percent": {"HSE06": 3, "r²SCAN": 15, "PBEsol": 6}}, "with pure p spin": {"all_electron_a_in_HSE06_MHz": -58.8, "VASP's_error_percent": {"HSE06": 5, "r²SCAN": 69, "PBEsol": 19}}, "VASP's_error_in_b_in_HSE06_percent": 2}}, "⁴⁷Ti": {"I": "5/2", "γ/2π_MHz/T": -2.404, "Q_barn": 0.302, "natural_abundance_percent": 7.44, "tests_on_radicals": {"with pure d spin": {"all_electron_a_in_HSE06_MHz": 54.8, "VASP's_error_percent": {"HSE06": 21, "r²SCAN": -7}}, "with s-like spin": {"all_electron_a_in_HSE06_MHz": -40.1, "VASP's_error_percent": {"HSE06": -18, "r²SCAN": 28, "PBEsol": -20}}, "VASP's_error_in_b_in_HSE06_percent": 6}}}, "about_the_shells": "No symmetry was imposed on the runs. The approximate point group has those of the crystal's operations that keep the nearby atoms within 0.07 Å (0.2 Å in a flexible network, if its bonds match), and the main spins and their couplings within 15%, in HSE06 or on a mesh if one was run. Spins and tensors are averaged over it, since the supercell and its k-point often have less symmetry than the defect. Where they split like nuclei by more than that, the group found is too low. A shell is the nuclei of one element that lie about as far from the defect's middle and whose principal values match within about 5% of the largest, by symmetry or by chance. Its values are their mean, and its place, neighbours and axis are those of one of them. Only the defect's own atoms, those with the most spin and the most strongly coupled are given, and none that lies nearly as close to the defect's image in the next cell. The values are for one frozen structure, whose spin can be gathered on fewer atoms than ESR finds. A real centre that hops or tunnels between like distortions shows their average, and one on another of the host's sites may differ.", "approximate_point_group": "C2v", "shells": [{"nucleus": "²⁵Mg", "count": 1, "role": "the defect's own", "place_Å": "0.00 0.00 -1.04", "from_the_nearest_atom_with_the_most_spin_Å": 2.17, "neighbours": "5 O at 2.03 to 2.17 Å and 1 F at 2.08 Å", "spin_on_each_atom": {"HSE06": -0.002, "DD-PBE0": -0.001, "r²SCAN": -0.002, "PBEsol": -0.001}, "spin_in_its_sphere_in_HSE06": {"s": -0.001, "p": -0.001}, "isotropic_a_MHz": {"HSE06": 1.51, "DD-PBE0": 1.47, "r²SCAN": 1.49, "PBEsol": 1.51}, "axial_b_MHz": {"HSE06": -0.26, "DD-PBE0": -0.26, "r²SCAN": -0.22, "PBEsol": -0.22}, "principal_values_in_HSE06_MHz": [1.79, 1.75, 0.99], "axis_of_b_in_HSE06": "0.00 0.00 1.00", "quadrupole_coupling_eQVzz/h_MHz": {"HSE06": 7.0, "DD-PBE0": 6.61, "r²SCAN": 6.8, "PBEsol": 5.47}, "η_in_HSE06": 0.04}, {"nucleus": "¹⁹F", "count": 1, "role": "the defect's own", "place_Å": "0.00 0.00 1.04", "from_the_nearest_atom_with_the_most_spin_Å": 4.25, "neighbours": "1 Mg at 2.08 Å and 2 Ti at 2.08 Å", "spin_on_each_atom": {"HSE06": 0.0, "DD-PBE0": 0.0, "r²SCAN": 0.0, "PBEsol": 0.0}, "isotropic_a_MHz": {"HSE06": -0.06, "DD-PBE0": -0.08, "r²SCAN": -0.11, "PBEsol": -0.11}, "core's_part_of_a_in_HSE06_MHz": -0.01, "axial_b_MHz": {"HSE06": 0.82, "DD-PBE0": 0.79, "r²SCAN": 0.77, "PBEsol": 0.67}, "principal_values_in_HSE06_MHz": [1.57, -0.96, -0.8], "axis_of_b_in_HSE06": "0.00 0.00 1.00"}, {"nucleus": "¹⁷O", "count": 1, "role": "the one with the most spin in HSE06", "place_Å": "0.00 0.00 -3.21", "neighbours": "2 Ti at 2.07 Å and 1 Mg at 2.17 Å", "spin_on_each_atom": {"HSE06": 0.895, "DD-PBE0": 0.861, "r²SCAN": 0.841, "PBEsol": 0.713}, "spin_in_its_sphere_in_HSE06": {"s": 0.013, "p": 0.708}, "isotropic_a_MHz": {"HSE06": -48.8, "DD-PBE0": -41.7, "r²SCAN": -98.4, "PBEsol": -26.6}, "core's_part_of_a_in_HSE06_MHz": 112, "axial_b_MHz": {"HSE06": -131, "DD-PBE0": -127, "r²SCAN": -124, "PBEsol": -103}, "principal_values_in_HSE06_MHz": [-310, 82.9, 80.9], "axis_of_b_in_HSE06": "1.00 0.00 0.00", "quadrupole_coupling_eQVzz/h_MHz": {"HSE06": -14.8, "DD-PBE0": -14.3, "r²SCAN": -13.8, "PBEsol": -11.1}, "η_in_HSE06": 0.3}, {"nucleus": "¹⁷O", "count": 4, "place_Å": "1.86 1.85 -3.84", "from_the_nearest_atom_with_the_most_spin_Å": 2.7, "neighbours": "3 Ti at 1.92 to 2.00 Å", "spin_on_each_atom": {"HSE06": 0.035, "DD-PBE0": 0.042, "r²SCAN": 0.046, "PBEsol": 0.063}, "spin_in_its_sphere_in_HSE06": {"s": 0.001, "p": 0.032}, "isotropic_a_MHz": {"HSE06": -9.16, "DD-PBE0": -8.68, "r²SCAN": -11.5, "PBEsol": -7.45}, "core's_part_of_a_in_HSE06_MHz": 5.15, "axial_b_MHz": {"HSE06": -6.25, "DD-PBE0": -7.2, "r²SCAN": -7.87, "PBEsol": -9.94}, "principal_values_in_HSE06_MHz": [-21.7, -2.99, -2.82], "axis_of_b_in_HSE06": "0.41 0.88 -0.25", "quadrupole_coupling_eQVzz/h_MHz": {"HSE06": -1.2, "DD-PBE0": -1.12, "r²SCAN": -1.01, "PBEsol": -1.08}, "η_in_HSE06": 0.75}, {"nucleus": "⁴⁷Ti", "count": 2, "place_Å": "-0.01 2.06 -3.43", "from_the_nearest_atom_with_the_most_spin_Å": 2.07, "neighbours": "6 O at 1.84 to 2.07 Å", "spin_on_each_atom": {"HSE06": -0.022, "DD-PBE0": -0.023, "r²SCAN": -0.025, "PBEsol": -0.022}, "spin_in_its_sphere_in_HSE06": {"s": -0.001, "p": -0.003, "d": -0.022}, "isotropic_a_MHz": {"HSE06": 3.34, "DD-PBE0": 3.05, "r²SCAN": 4.97, "PBEsol": 2.67}, "core's_part_of_a_in_HSE06_MHz": -1.16, "axial_b_MHz": {"HSE06": -0.18, "DD-PBE0": -0.18, "r²SCAN": -0.23, "PBEsol": -0.14}, "principal_values_in_HSE06_MHz": [3.58, 3.46, 2.97], "axis_of_b_in_HSE06": "0.00 -0.03 1.00", "quadrupole_coupling_eQVzz/h_MHz": {"HSE06": 16.9, "DD-PBE0": 16.2, "r²SCAN": 15.9, "PBEsol": 14.0}, "η_in_HSE06": 0.52}], "agreement_between_methods": {"about": "Each is against HSE06. The overlap is 1 − Σ|s − s′|/Σ(|s| + |s′|) over all atoms, and is 1 where their spins are the same. The counts and the mean are over the shells above that have a principal value of 5 MHz or more in HSE06, and the mean is of the changes' sizes, in the principal value whose axis lies nearest to that of HSE06's largest.", "DD-PBE0": {"overlap_of_the_atoms'_spins": 0.97, "shells_with_the_same_sign_of_a": "2 of 2", "same_strongest_shell": true, "mean_change_in_the_largest_principal_value_percent": 6}, "r²SCAN": {"overlap_of_the_atoms'_spins": 0.94, "shells_with_the_same_sign_of_a": "2 of 2", "same_strongest_shell": true, "mean_change_in_the_largest_principal_value_percent": 19}, "PBEsol": {"overlap_of_the_atoms'_spins": 0.83, "shells_with_the_same_sign_of_a": "2 of 2", "same_strongest_shell": true, "mean_change_in_the_largest_principal_value_percent": 26}}, "host_crystal": {"space_group": "I4_1/amd", "primitive_cell_Å": ["-3.7775 0.0000 0.0000", "0.0000 -3.7775 0.0000", "1.8888 1.8888 4.7904"], "supercell_matrix": [[2, -1, 2], [1, -2, -2], [4, 1, 1]], "nearest_image_Å": 12.8}, "run_times": ["a rough start in PBEsol or PBEsol+U, an HSE06 relaxation, and the couplings in HSE06 and then in the three other methods, in VASP (162 atoms): 11,888 s on 16 vCPUs (AMD EPYC)."]}